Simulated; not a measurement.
{"formula": "MnCuAu", "space_group": "I4mm", "property": "magnetic ground state among collinear orders", "method": {"name": "r²SCAN", "program": "dft", "known_error": "On metals of V to Ni other than oxides and halides in our tests, it told rightly whether a magnet has a net moment or is an antiferromagnet in 82 of 96, made strong magnets' net moments 14% too large on average, and gave moments to 13 of 22 that have no magnetic order. Its competing phases and elements may have used any of our builds. Put on one zero, their energies agreed within 0.13 meV per atom in nine of ten, but about one magnetic run in fifty ended in another state."}, "notes": ["The moments are spins alone, and a site's is that within a sphere whose radius is about 0.4 of its atom's shortest bond.", "The values with spin–orbit coupling rest on a further run, with no atom moved and the spins started along c. All the others leave it out.", "The polarisation is averaged over about 0.1 eV.", "Moments that are too large can reverse the polarisation's sign, as they do in iron.", "In our tests r²SCAN made most magnetic metals' net moments too large, a few by over half. A weak moment can be several times too large, and even a large one may not be real.", "r²SCAN's large moments on Mn made several metals' volumes over 5% too large in our tests."], "caution": "Some of these results are doubtful; see the notes after them.", "structure": {"cell": {"a": 3.238, "c": 8.386}, "sites": [["Mn", "2a", 0, 0, 0], ["Cu", "2a", 0, 0, 0.3436], ["Au", "2a", 0, 0, 0.6733]], "relaxed_in": "r²SCAN", "starting_structure": "a calculated one from the Alexandria database"}, "values": {"magnetic_order": "ferromagnetic", "kind_of_order_is_decided_in_this_method": true, "net_moment_μB_per_formula_unit": 4.09, "magnetisation_T": 1.08, "site_moments_μB": {"Mn": 3.98, "Cu": 0.03, "Au": 0.06}, "spin_polarisation_at_fermi_level_percent": 6, "with_spin_orbit": {"sizes_of_spin_moments_μB": {"Mn": 3.98}, "net_spin_moment_μB_per_formula_unit": 4.08}, "without_it_on_the_same_k_points": {"sizes_of_spin_moments_μB": {"Mn": 3.98}, "net_spin_moment_μB_per_formula_unit": 4.08}, "list_of_orders": [{"order": "parallel spins", "energy_meV_per_magnetic_atom": 0}, {"order": "spins opposed in none of the Mn–Mn pairs at 3.24 Å and half at 4.78 Å", "energy_meV_per_magnetic_atom": 29}, {"order": "spins opposed in none of the Mn–Mn pairs at 3.24 Å and all at 4.78 Å", "energy_meV_per_magnetic_atom": 86}, {"order": "spins opposed in half of the Mn–Mn pairs at 3.24 Å and 1/4 at 4.78 Å", "energy_meV_per_magnetic_atom": 103}, {"order": "spins opposed in all of the Mn–Mn pairs at 3.24 Å and half at 4.78 Å", "energy_meV_per_magnetic_atom": 192}]}, "ground_state": {"method": "r²SCAN", "program": "dft", "energy_above_hull_meV_per_atom": 38}, "notes_on_the_results": {"notes": ["By their coarse meshes of k-points, the list's energies can be several meV off.", "This is the lowest state found from seven collinear starts. The list's distances and energies, per Mn, are from rougher runs with fewer k-points, on the structure relaxed from parallel spins. With the two compared states relaxed and with the full k-points, the best other state lies 23 meV per Mn higher. The best other state turns over less often than the simplest orders do, as with two layers up and two down, or unevenly, as with one spin in four. Against parallel spins, the lowest of the simplest lies at +85 meV per Mn with the full k-points. The list leaves out further states, from +127 up."]}}